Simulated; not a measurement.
{"formula": "FePtCl6·6H2O", "space_group": "P-1", "property": "electric field gradients and quadrupole couplings", "method": {"name": "r²SCAN+U+rVV10 (U = 2.5 eV on Fe)", "program": "dft", "known_error": "In our tests on 74 crystals, none a known magnet or with a U, 83 quadrupole couplings lay typically 10% from the measured ones, but small ones can be far off, and in four salts with nearly degenerate d orbitals Fe's Mössbauer splittings were mostly 1.6 to 3 times too large."}, "notes": ["The gradients are for atoms at rest. Vzz is the tensor's principal value of largest size. A coupling is the size of eQVzz/h, for the isotope's tabulated quadrupole moment Q (Stone, IAEA, INDC(NDS)-0833, 2021). A site's number counts its element's sites in the structure's order.", "Spin–orbit coupling is left out, which can move the gradients at and beside Pt. In our tests it moved some heavy elements' by next to nothing, and Bi's in Bi₂Se₃ by over half.", "The gradients are those of the magnetic state, whose order, uneven filling of the orbitals or slight distortion can give a site a gradient or an asymmetry that the structure's symmetry forbids. Where it makes a site's atoms differ, the largest is given. An NQR line leaves out the hyperfine field of that order, which would split it.", "Our tests had no ²H. Where water or a CH₃, NH₃ or NH₄ group turns, a measured coupling is an average, and can be far smaller.", "The remaining notes are on the crystal's structure and ground state.", "The crystal's structure is within 0.1 Å of space group R-3.", "In our tests on oxides, the gap in r²SCAN with a U missed measured ones by 0.5 eV on average, and was about as often too wide as too narrow.", "r²SCAN+U+rVV10 can choose the wrong magnetic order, or give one to a crystal that really has none.", "With a U, an order of the d orbitals can distort a crystal far more than it really does."], "caution": "The crystal's structure or ground state is in some doubt; see the notes after the results.", "structure": {"cell": {"a": 6.886, "b": 6.915, "c": 6.921, "alpha": 95.68, "beta": 95.24, "gamma": 95.72}, "sites": [["Fe", "1a", 0, 0, 0], ["Pt", "1h", 0.5, 0.5, 0.5], ["O", "2i", 0.0522, 0.8881, 0.7181], ["O", "2i", 0.1067, 0.2893, 0.9507], ["O", "2i", 0.2894, 0.9477, 0.1085], ["H", "2i", 0.0561, 0.1612, 0.3805], ["H", "2i", 0.1541, 0.8011, 0.7052], ["H", "2i", 0.1583, 0.3861, 0.0598], ["H", "2i", 0.1961, 0.3005, 0.8503], ["H", "2i", 0.3007, 0.8546, 0.2044], ["H", "2i", 0.3882, 0.0579, 0.1515], ["Cl", "2i", 0.2076, 0.5793, 0.3465], ["Cl", "2i", 0.3409, 0.2076, 0.5754], ["Cl", "2i", 0.4229, 0.6539, 0.7937]], "relaxed_in": "r²SCAN+U+rVV10 (U = 2.5 eV on Fe)", "starting_structure": "a calculated one from the Materials Project"}, "values": {"sites": {"Fe": {"Vzz_1e21_V_per_m2": 20.1, "asymmetry": 0.02}, "Pt": {"Vzz_1e21_V_per_m2": null}, "O1": {"Vzz_1e21_V_per_m2": -14.6, "asymmetry": 0.7, "isotope": "17O", "quadrupole_coupling_size_MHz": 9.02, "highest_NQR_line_MHz": 2.51}, "O2": {"Vzz_1e21_V_per_m2": -14.7, "asymmetry": 0.7, "isotope": "17O", "quadrupole_coupling_size_MHz": 9.11, "highest_NQR_line_MHz": 2.53}, "O3": {"Vzz_1e21_V_per_m2": -14.6, "asymmetry": 0.71, "isotope": "17O", "quadrupole_coupling_size_MHz": 9.06, "highest_NQR_line_MHz": 2.51}, "H1": {"Vzz_1e21_V_per_m2": 3.8, "asymmetry": 0.12, "isotope": "2H", "quadrupole_coupling_size_MHz": 0.262, "highest_NQR_line_MHz": 0.205}, "H2": {"Vzz_1e21_V_per_m2": 3.81, "asymmetry": 0.12, "isotope": "2H", "quadrupole_coupling_size_MHz": 0.263, "highest_NQR_line_MHz": 0.205}, "H3": {"Vzz_1e21_V_per_m2": 3.82, "asymmetry": 0.12, "isotope": "2H", "quadrupole_coupling_size_MHz": 0.264, "highest_NQR_line_MHz": 0.206}, "H4": {"Vzz_1e21_V_per_m2": 3.85, "asymmetry": 0.12, "isotope": "2H", "quadrupole_coupling_size_MHz": 0.266, "highest_NQR_line_MHz": 0.207}, "H5": {"Vzz_1e21_V_per_m2": 3.88, "asymmetry": 0.11, "isotope": "2H", "quadrupole_coupling_size_MHz": 0.268, "highest_NQR_line_MHz": 0.209}, "H6": {"Vzz_1e21_V_per_m2": 3.83, "asymmetry": 0.12, "isotope": "2H", "quadrupole_coupling_size_MHz": 0.265, "highest_NQR_line_MHz": 0.207}, "Cl1": {"Vzz_1e21_V_per_m2": 26.0, "asymmetry": 0.07, "Vzz_axis": "towards a neighbouring Pt", "isotope": "35Cl", "quadrupole_coupling_size_MHz": 51.3, "highest_NQR_line_MHz": 25.7}, "Cl2": {"Vzz_1e21_V_per_m2": 25.9, "asymmetry": 0.06, "Vzz_axis": "towards a neighbouring Pt", "isotope": "35Cl", "quadrupole_coupling_size_MHz": 51.2, "highest_NQR_line_MHz": 25.6}, "Cl3": {"Vzz_1e21_V_per_m2": 25.8, "asymmetry": 0.05, "Vzz_axis": "towards a neighbouring Pt", "isotope": "35Cl", "quadrupole_coupling_size_MHz": 51.0, "highest_NQR_line_MHz": 25.5}}}, "ground_state": {"method": "r²SCAN+U+rVV10", "program": "dft", "energy_above_hull_meV_per_atom": 0, "magnetic_order": "ferromagnetic", "kind_of_order_is_decided_in_this_method": false}, "notes_on_the_results": {"notes": ["In 10²¹ V/m², Vzz comes out as +0.39 (asymmetry 0.13) at Pt. That isn't given as a value, since it's what is left of large parts that cancel, on which our codes have disagreed.", "By Löwdin's projections, Cl1's p orbital along the axis of Vzz holds 1.52 electrons, and the two across it 1.94 each on average; Cl2's p orbital along the axis of Vzz holds 1.52 electrons, and the two across it 1.94 each on average; Cl3's p orbital along the axis of Vzz holds 1.52 electrons, and the two across it 1.94 each on average. These counts move charge from anions to cations, so they compare only between sites with like neighbours, and to about 0.03 electron. In our tests such counts followed large changes of a gradient, but not always those of about 10%.", "The remaining notes are on the crystal's structure and ground state.", "The crystal's relaxation began in space group R-3 with 26 atoms in the primitive cell, and didn't keep that symmetry.", "The magnetic order is undecided, since the lowest states are too close to rank with confidence.", "The electrons with a U may settle in several states, and this is the lowest that a search found in this cell."]}, "run_times": {"this_property": ["r²SCAN+U+rVV10 single point with electric field gradients (26 atoms, 128 k-points, spin-polarised): 86 s on 16 vCPUs (Intel Xeon).", "r²SCAN+U+rVV10 single point (26 atoms, 128 k-points, spin-polarised): 1.8 min on 16 vCPUs (Intel Xeon).", "Together these used 51 vCPU-minutes."]}}